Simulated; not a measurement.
{"formula": "Ca2AgBiS4", "space_group": "Fmm2", "property": "point defect", "of": {"defect": "Sr on Ag's site"}, "method": {"name": "r²SCAN supercell at one k-point, searched from several starting structures in PBEsol, corrected for its size, and set against HSE06's band edges", "program": "VASP 6.6.1, with our DFT code for the band edges and the permittivity, and pydefect 0.10.1 for the correction"}, "notes": ["Charges from +1 to −1 were calculated, in a supercell of 48 atoms whose images lie 10.6 Å apart. There, at one mean-value k-point, away from Γ, VASP relaxed ten defect structures with PBEsol, and then, with r²SCAN, the best at each charge that the defect held. A relaxation stops, often at its first step in the second functional, once it is predicted to gain under 4 meV more in the first or 8 meV in the second, and that gain is counted. One that runs out of steps may have up to 50 meV left. The size correction (after Kumagai and Oba) uses a static permittivity of 26 to 71 by axis.", "Only the nearest neighbours are listed, so longer bonds may be left out.", "The remaining notes are on the crystal's structure and ground state.", "The ground state's two gaps alone don't show whether spin–orbit coupling has inverted the bands.", "r²SCAN puts Cu's and Ag's filled d levels too high, so such a compound's gap is typically 0.6 to 1.1 eV too narrow, and can close.", "With spin–orbit coupling a gap in r²SCAN is usually too narrow, unless the bands are inverted, so it needn't be nearer the real one than the gap without."], "caution": "Some of these results are doubtful; see the notes after them.", "values": {"host_band_gap_eV": 1.31, "stable_charges": [1, 0], "transition_levels": [{"charges": "+1/0", "above_valence_band_eV": 1.31, "below_conduction_band_eV": 0.0, "kind": "shallow donor"}], "formation_energy_with_fermi_level_at_valence_band_top_eV": {"+1": -0.54, "0": 0.76}, "formation_energy_with_fermi_level_in_mid_gap_eV": 0.11, "growth_for_these_energies": {"favours_the_defect": "most", "chemical_potentials_from_elements_at_0_K_eV": {"Sr": -4.61, "Ag": 0.0}, "in_equilibrium_with": ["the phases into which the crystal would decompose, in its place", "elemental Ag", "solid AgBiS₂ from our own calculations", "solid AgBi₃S₅ from the Materials Project", "solid Sr₄Bi₆S₁₃ (structure by analogy)"]}}, "structure": {"cell": {"a": 8.003, "b": 11.466, "c": 8.03}, "sites": [["Ag", "4a", 0, 0, 0], ["Ca", "8b", 0.25, 0.25, 0.2178], ["Bi", "4a", 0, 0, 0.4846], ["S", "8c", 0, 0.2459, 0.4687], ["S", "8d", 0.2394, 0, 0.7117]], "relaxed_in": "r²SCAN", "starting_structure": "a calculated one from the Alexandria database"}, "ground_state": {"method": "r²SCAN", "program": "our DFT code", "energy_above_hull_meV_per_atom": 13, "magnetic_order": "none"}, "notes_on_the_results": {"notes": ["Aligned by the mean electrostatic potential, HSE06's valence-band top lies 0.35 eV below r²SCAN's, and its conduction-band bottom 0.05 eV above r²SCAN's, whose gap is 0.91 eV with the supercell's settings. These values leave out spin–orbit coupling, which narrows the ground state's gap by 0.68 eV. Unless it is said below, a deep level stays put while those edges move, so its depth changes by that edge's shift.", "The level (+1/0) is shallow: no deeper state of its electron was found by a search that began in PBEsol, and a hydrogen-like model with a calculated band mass of 0.25 free-electron masses binds it by under 0.01 eV.", "At a charge of +1, it has 6 S at 2.90 to 2.96 Å, where Ag had 6 S at 2.69 to 3.01 Å, and lies 0.5 Å off the site.", "These energies put the crystal 13 meV per atom above its competing phases of other formulas, which is within the functional's error, so it is taken as level with them, which narrows the chemical potentials' range or fixes them.", "At a charge of −1 the extra electrons spread widely from each of the search's usual starting structures that settled in PBEsol, whose conduction band lies too low. So four distorted starting structures were relaxed again at a k-point where that band lies 0.12 eV higher. None gave a settled structure with those electrons localised in the gap. A DX centre isn't ruled out.", "With the Fermi level less than 0.54 eV above the valence-band top its energy is below zero, so it would form until it had pushed the Fermi level back."], "on_the_method": {"known_error": "Twenty donors' levels were 0.15 eV from measured ones on average, but the seven deeper than 0.1 eV were 0.4 off and the worst 1.4; formation energies were 0.5 eV off for Schottky and Frenkel pairs, nearly all in halides, and a like calculation of neutral oxygen vacancies was 0.8 eV off."}}, "run_times": {"this_property": ["Our DFT code, r²SCAN single point (8 atoms, 4×4×4 k-mesh): 14 s on 4 vCPUs (AMD EPYC).", "Our DFT code, HSE06 single point with band energies (8 atoms, 75 k-points, bands at 7 k-points): 79 s on 16 vCPUs (AMD EPYC).", "Our DFT code, HSE06 single point (8 atoms, 75 k-points): 37 s on 16 vCPUs (AMD EPYC).", "Our DFT code, r²SCAN single point with band energies (8 atoms, 5×5×5 k-mesh, bands at 4 k-points): 10 s on 4 vCPUs (AMD EPYC).", "Our DFT code, r²SCAN DFPT Γ-point phonons, permittivity and Born charges with their ground state (8 atoms, 128 k-points, 9×9×9 k-mesh for the density and further k-points of its own for the field's response): 2.1 min on 16 vCPUs (AMD EPYC).", "Our DFT code, r²SCAN DFPT Γ-point phonons with their ground state (8 atoms, 432 k-points): 50 s on 16 vCPUs (AMD EPYC).", "pydefect, finite-size charge corrections, 9 runs: 2 to 3 s each on 4 vCPUs (AMD EPYC), summing to 22 s.", "Its runs, timed or not, include those on the perfect crystal, and any on an element, but not those behind its hull of competing phases."]}}